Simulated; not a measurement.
{"formula": "BaAg2Sn", "space_group": "R-3m", "property": "Bader charges", "method": {"name": "r²SCAN, with Bader's analysis of the density", "program": "our DFT code", "known_error": "In our tests on over 100 crystals, our DFT code's and VASP's mean charges of an element differed by 0.01 e in the median, and by about 0.3 e at most, in perchlorates, where our DFT code's match a calculation with all the electrons."}, "notes": ["A Bader charge is not an oxidation state: in a salt it's usually smaller, and in an alloy it also counts how the atoms share the space.", "Our own script averages the atoms' charges, and gives any maximum of the density on a bond between two like atoms of a non-metal or metalloid to those atoms.", "Electrons between the atoms, as in an electride, count as an atom's unless the density has a maximum there.", "The values leave out spin–orbit coupling."], "structure": {"cell": {"a": 4.847, "c": 16.863}, "sites": [["Ba", "3a", 0, 0, 0], ["Ag", "6c", 0, 0, 0.199], ["Sn", "3b", 0, 0, 0.5]], "relaxed_in": "r²SCAN", "starting_structure": "a calculated one from the Alexandria database"}, "values": {"mean_charges_e": {"Ba": 1.29, "Ag": -0.45, "Sn": -0.4}, "mean_basin_volumes_Å3": {"Ba": 30.2, "Ag": 25.6, "Sn": 33.0}}, "ground_state": {"method": "r²SCAN", "program": "our DFT code", "energy_above_hull_meV_per_atom": 78, "magnetic_order": "none"}, "notes_on_the_results": {"notes": ["The remaining notes are on the crystal's structure and ground state.", "Another structure of this formula, one from Alexandria in space group Pnma, lies 17 meV per atom below the crystal."]}, "run_times": {"this_property": ["Our DFT code, r²SCAN single point with Bader charges (4 atoms, 1,936 k-points): 30 s on 4 vCPUs (Intel Xeon)."]}}